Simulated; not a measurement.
{"formula": "Cu3Au4Ga", "space_group": "Cmmm", "property": "Bader charges", "method": {"name": "r²SCAN, with Bader's analysis of the density", "program": "our DFT code", "known_error": "In our tests on over 100 crystals, our DFT code's and VASP's mean charges of an element differed by 0.01 e in the median, and by about 0.3 e at most, in perchlorates, where our DFT code's match a calculation with all the electrons."}, "notes": ["Sites are numbered by element in the order of the structure's list, and are given only where an element's atoms differ by 0.05 e or more.", "A Bader charge is not an oxidation state: in a salt it's usually smaller, and in an alloy it also counts how the atoms share the space.", "Our own script averages the atoms' charges, and gives any maximum of the density on a bond between two like atoms of a non-metal or metalloid to those atoms.", "Electrons between the atoms, as in an electride, count as an atom's unless the density has a maximum there.", "The values leave out spin–orbit coupling."], "structure": {"cell": {"a": 4.089, "b": 22.091, "c": 2.811}, "sites": [["Cu", "2a", 0, 0, 0], ["Cu", "4j", 0, 0.2192, 0.5], ["Au", "4i", 0, 0.3259, 0], ["Au", "4j", 0, 0.0998, 0.5], ["Ga", "2c", 0.5, 0, 0.5]], "relaxed_in": "r²SCAN", "starting_structure": "a calculated one from the Alexandria database"}, "values": {"mean_charges_e": {"Cu": 0.23, "Au": -0.27, "Ga": 0.37}, "charges_of_unlike_sites_e": {"Cu1": 0.08, "Cu2": 0.31}, "mean_basin_volumes_Å3": {"Cu": 11.2, "Au": 19.4, "Ga": 15.6}}, "ground_state": {"method": "r²SCAN", "program": "our DFT code", "energy_above_hull_meV_per_atom": 70, "magnetic_order": "none"}, "notes_on_the_results": {"notes": ["The remaining notes are on the crystal's structure and ground state.", "Another structure of this formula, one from Alexandria in space group Pmma, lies 49 meV per atom below the crystal."]}, "run_times": {"this_property": ["Our DFT code, r²SCAN single point with Bader charges (8 atoms, 720 k-points): 27 s on 4 vCPUs (AMD EPYC)."]}}